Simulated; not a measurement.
{"fragment": "Rh(C2H4)(acac)", "formula": "RhC7H11O2", "abbreviations": {"acac": "acetylacetonate, C5H7O2"}, "face": "Rh(100)", "about": "Part of a network of reactions for the thermal atomic layer deposition of Rh on itself. The slab was cut from the crystal at rev-vdW-DF2's lattice (a = 3.811 Å), and is 7.6 Å thick, with its lowest 60% of atoms held. In rev-vdW-DF2 its surface energy is 14% above that of the lowest face that was tried, (111). In rev-vdW-DF2's tests of this slab with Cl, CO and an adatom, a finer k-mesh than the energies' moved an energy of adsorption by up to 0.01 eV (0.6%), a wider cell (where the site was the same) by 0.007 eV (0.4%), and more held layers by 0.02 eV (1.1%), where the percentages are of those energies' mean size.", "method": "Plane-wave PAW DFT. rev-vdW-DF2 made the structures and vibrations, from starts that learned potentials proposed, and r²SCAN+rVV10, optB88-vdW and RPBE are single points on those structures. optB88-vdW is close kin to rev-vdW-DF2, so their agreement shows little, and RPBE has no dispersion, so it binds large fragments too weakly. A star marks what is adsorbed. Each fragment is alone in its cell on a clean face, where a film that grows is crowded and rough. Energies are electronic, with no zero-point energy unless they say so. The slab is Rh125, with its lowest 75 atoms held, in a cell of 1.82 nm² by 25 Å, with a dipole correction. Its k-mesh is 2×2 shifted for structures and 3×3 shifted for energies, which are extrapolated from a Gaussian smearing of 0.2 eV. Each energy had a search for lower electronic states. rev-vdW-DF2's also tested for a magnet, and the other methods have spin only where it found one. Free molecules and solids were relaxed in rev-vdW-DF2 too, in cells and meshes of their own, and each method has one cutoff for them and the slab. Atoms count as bonded within 1.22 times the sum of their covalent radii plus 0.1 Å, and hollows of different stacking aren't told apart. Wavenumbers are with the slab held still, so by the reduced mass the stretch of a bond to one of its atoms is too low, by up to about half where that atom is much the lighter.", "search": "The learned potential PET-MAD relaxed 112 starts, which were made by docking it at random sites. It then tried 96 changes to the lowest. Another learned potential relaxed 144 more starts. DFT relaxed 4 of the proposed structures.", "known_errors": ["Against 9 binding energies of H, O and small molecules on Ru, Rh and Ir, derived from measurements, the mean absolute error was 0.33 eV (29% of the mean size) in rev-vdW-DF2, 0.49 (43%) in r²SCAN+rVV10, 0.33 (29%) in optB88-vdW and 0.29 (25%) in RPBE. In rev-vdW-DF2, all of them were too strong. RPBE's error is mostly that of NH₃ and two alkanes, which it binds too weakly or not at all. In rev-vdW-DF2, 7 differences between them of over 0.2 eV (0.61 on average) were 25% off, and 100% had the right sign. So rev-vdW-DF2 missed our pass mark (0.2 eV and 25%, with differences under 50% off and 85% right in sign). Trends between faces are barely tested. No measured case had a halogen, a precursor or a large ligand, or was on Mo or a compound.", "In all 26 whole reactions that were checked against tabulated enthalpies (of metal halides, carbonyls and RuO₄), all four methods put the way from the gaseous precursor to the film too far uphill, by a mean 1.6 to 1.9 eV a molecule (47% to 57% of the mean size). Their spread doesn't show this error, and how it's shared among the steps is unknown.", "A random 75 early fragments were searched again, about three times as hard and from another seed. In rev-vdW-DF2 that found a state over 0.1 eV lower (3% of a mean formation energy) in 6 of them, by at most 0.8 eV. The larger ones among them had had about 50 to 65 starts on PET-MAD, where later ones have 112."], "first_starts_that_became_something_else_on_PET-MAD": {"Rh(CH3C(O)CC(CH3)O)(C2H4)* + H*": 8, "RhH(CH2CH)(acac)*": 5, "RhH(CH3C(O)CC(CH3)O)(CH2CH)* + H*": 1, "Rh(CH2CH)(acac)* + H*": 1}, "formation_energy_eV": {"reaction": "Rh(solid) + 7 CH4(g) + 2 H2O(g) → Rh(C2H4)(acac)* + 10.5 H2(g)", "rev-vdW-DF2": 5.21, "r²SCAN+rVV10": 5.52, "optB88-vdW": 5.03, "RPBE": 8.36, "range": "3.33 eV, 55% of their mean size (0.49 eV without RPBE)", "signs": "agree"}, "in_rev-vdW-DF2": {"bonded": "Rh to 4 Rh; C to 1 Rh (×2); O to 1 Rh (×2); C to 2 Rh", "bonds_to_the_slab_Å": {"Rh1–Rh(s)": [2.52, 2.59, 2.6, 2.69], "C12–Rh(s)": [2.18], "O13–Rh(s)": [2.05], "C14–Rh(s)": [2.31, 2.45], "C16–Rh(s)": [2.17], "O21–Rh(s)": [2.01]}, "own_bonds_Å": {"Rh1–C2": 2.15, "Rh1–C5": 2.1, "C2–C5": 1.42, "C8–C12": 1.51, "Rh1–O13": 2.22, "C12–O13": 1.36, "C12–C14": 1.46, "C14–C16": 1.48, "C16–C17": 1.52, "C16–O21": 1.33}, "bader_charge_e": -0.55, "bader_charges_e": {"Rh1": 0.28, "C2": -0.11, "C5": -0.12, "C8": 0.02, "C12": 0.53, "O13": -0.99, "C14": -0.12, "C16": 0.6, "C17": 0.02, "O21": -0.99}, "work_function_eV": {"clean": 5.37, "with_it": 4.71}, "d_band_centre_of_the_bonded_atoms_when_clean_eV": -1.69, "largest_move_of_a_slab_atom_Å": 0.13, "wavenumbers_cm-1": "54 79 89 93 110 126 133 144 150 162 168 216 225 242 266 302 318 378 395 415 455 458 524 575 603 627 793 807 836 864 871 906 934 943 972 980 987 1095 1152 1180 1182 1207 1231 1335 1339 1357 1401 1402 1403 1413 1414 1460 2891 2900 2945 2955 2995 3000 3021 3027 3060 3071 3091", "poses_and_their_eV_above_it_on_the_structures_mesh": [["Rh to 4 Rh; C to 1 Rh (×2); O to 1 Rh (×2); C to 2 Rh", 0.0], ["Rh to 4 Rh; C to 1 Rh (×3); O to 2 Rh; O to 1 Rh", 0.1], ["Rh to 4 Rh; C to 1 Rh (×4); O to 1 Rh (×2); C to 2 Rh", 0.37], ["Rh to 4 Rh; C to 1 Rh (×4); O to 1 Rh", 0.59]], "structure_Å": "Rh1 0.00 0.00 1.77; C2 -1.17 1.39 2.92; H3 -0.67 2.36 2.98; H4 -2.23 1.44 2.63; C5 -0.72 0.31 3.71; H6 -1.41 -0.50 3.98; H7 0.14 0.43 4.38; C8 0.29 -3.57 2.97; H9 0.29 -4.67 2.98; H10 -0.69 -3.22 2.59; H11 0.41 -3.20 4.00; C12 1.40 -3.02 2.12; O13 1.44 -1.67 2.03; C14 2.67 -3.75 2.04; H15 2.63 -4.76 2.46; C16 4.01 -3.14 2.09; C17 5.05 -3.82 2.96; H18 4.94 -4.92 2.94; H19 6.06 -3.55 2.61; H20 4.93 -3.46 4.00; O21 4.16 -1.83 1.98; Rh(s) 1.46 -1.22 0.02; Rh(s) 1.42 1.50 0.05; Rh(s) -1.33 -1.24 0.03; Rh(s) -1.29 1.49 0.07; Rh(s) 1.38 -3.91 0.12; Rh(s) 4.13 -3.93 0.08; Rh(s) 4.15 -1.22 0.06"}, "run_times": ["a search for a fragment's poses with the learned potential PET-MAD (146 atoms): 1,767 s on 16 vCPUs (Intel Xeon).", "relaxations with a learned potential, and not DFT (146 atoms): 40 s on one shared H100.", "rev-vdW-DF2 relaxation of a slab, 5 runs (125 to 146 atoms): 209 to 711 s each on 16 vCPUs (AMD EPYC, Intel Xeon).", "a run of the DFT code that needed more memory, 3 runs (125 to 146 atoms): 434 to 912 s each on 16 vCPUs (Intel Xeon).", "rev-vdW-DF2 single point on a slab, with a search for lower electronic states, 3 runs (125 to 146 atoms): 388 to 1,073 s each on 32 vCPUs (AMD EPYC, Intel Xeon).", "r²SCAN+rVV10 single point on a slab, with a search for lower electronic states, 2 runs (125 to 146 atoms): 499 to 561 s each on 16 vCPUs (AMD EPYC, Intel Xeon).", "optB88-vdW single point on a slab, with a search for lower electronic states, 2 runs (125 to 146 atoms): 151 to 566 s each on 16 vCPUs (AMD EPYC, Intel Xeon).", "RPBE single point on a slab, with a search for lower electronic states, 2 runs (125 to 146 atoms): 117 to 285 s each on 16 vCPUs (AMD EPYC, Intel Xeon).", "rev-vdW-DF2 single point on a slab, with a search for lower electronic states (125 atoms): 210 s on 16 vCPUs (Intel Xeon).", "rev-vdW-DF2 force constants of an adsorbate by finite differences in the DFT code, 4 runs (146 atoms): 1,661 to 3,720 s each on 16 vCPUs (AMD EPYC, Intel Xeon)."]}